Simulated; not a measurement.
{"formula": "Ba2Au3", "space_group": "Cmcm", "property": "surface energy and work function", "of": {"face": "(0 1 0)", "termination": "Ba, with Au at 0.73 Å beneath it as cut"}, "method": {"name": "r²SCAN on a slab", "program": "dft", "known_error": "In our r²SCAN tests, work functions were 0.2 eV too low on average and up to 0.7 (37 faces of 16 crystals), and five elements' mean surface energies within 21% of measurement; compounds' are untested."}, "notes": ["The surface stress is rough: in our test on one face of a metal, it went from 0.8 to 1.9 N/m with the mesh and the thickness.", "The cut breaks 9.7 Ba–Au (3.65 Å) bonds per nm², for the two new faces together.", "The slab is bare and stoichiometric. A learned potential (PET-OMat) chose its cut and starting positions, from which r²SCAN relaxed it. A reconstruction may have been missed, and no other thickness was tried.", "The values leave out spin–orbit coupling."], "caution": "Some of these results are doubtful; see the notes after them.", "structure": {"cell": {"a": 4.338, "b": 29.877, "c": 4.765}, "sites": [["Ba", "4c", 0, 0.0692, 0.25], ["Ba", "4c", 0, 0.7989, 0.25], ["Au", "4c", 0, 0.3828, 0.25], ["Au", "4c", 0, 0.476, 0.25], ["Au", "4c", 0, 0.6768, 0.25]], "relaxed_in": "r²SCAN", "starting_structure": "a calculated one from the Alexandria database", "slab": {"atoms": 10, "thickness_A": 14.9, "surface_cell": {"a": 4.34, "b": 4.76, "gamma": 90.0}}}, "values": {"surface_energy_J_per_m2": 0.33, "work_function_eV": 2.11, "tensile_surface_stress_averaged_over_directions_N_per_m": 0.6, "outer_atoms_move_out_from_slab_middle_A": {"Ba": 0.02}}, "ground_state": {"method": "r²SCAN", "program": "dft", "energy_above_hull_meV_per_atom": 5, "magnetic_order": "none"}, "notes_on_the_results": {"notes": ["The atoms of so soft a crystal can stay where the learned potential left them, with forces under the limit, so the outer atoms' moves are unsure."]}, "run_times": {"this_property": ["The learned potential PET-OMat, first guess at the structure, which DFT may not use (10 atoms): 9 s on 4 vCPUs (AMD EPYC).", "The learned potential PET-OMat, screening and relaxations of candidate slabs, 3 runs (at most 112 atoms): from 49 s (1 face) to 4.4 min (14 faces) on 16 vCPUs (AMD EPYC), summing to 6.3 min.", "r²SCAN relaxation in a fixed cell, 4 runs (cell with vacuum): from 10 s (10 atoms, 72 k-points, 3 steps) to 90 s (30 atoms, 27 k-points, 6 steps) on 16 vCPUs (AMD EPYC), summing to 4.1 min.", "r²SCAN single point (10 atoms, 156 k-points, cell with vacuum): 32 s on 4 vCPUs (Intel Xeon).", "r²SCAN single point, 6 runs: from 26 s (10 atoms, 728 k-points) to 55 s (30 atoms, 52 k-points, cell with vacuum) on 16 vCPUs, summing to 4.1 min.", "Together these used 3.9 vCPU-hours.", "These runs were for 4 cuts of its faces together."]}}